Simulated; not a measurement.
{"material": "amorphous Si₉₄Ca₆ oxide", "nominal_atomic_percent": {"Ca": 2.04, "O": 65.99, "Si": 31.97}, "how_its_cells_were_made": "The learned potential PET-MAD-S 1.6 cooled 6 melts of about 100 atoms (starting temperature 4300 to 4500 K) at 95 to 99 K/ps, with its pressure corrected to DFT's, to 45% of their starting temperature, and then to 300 K in a few ps. VASP, in r²SCAN+rVV10 without spin, then relaxed each glass's atoms and volume at 0 K. Springs kept the hot anions from pairing. So fast a quench leaves more disorder than a real glass has, and the composition may really crystallise or unmix.", "cell": "Number 6 of 6. One cell's values scatter about the glass's.", "atoms_in_the_cell": {"Ca": 2, "O": 66, "Si": 32}, "structure": {"method": "A learned potential's quench, last relaxed in r²SCAN+rVV10 by our DFT code.", "cubic_cell_side_angstrom": 11.096, "positions_angstrom": {"Ca": [[8.37, 4.34, 5.9], [0.13, 1.32, 0.23]], "O": [[5.58, 5.24, 8.7], [9.78, 8.64, 3.57], [0.68, 5.8, 9.26], [5.02, 7.62, 4.31], [3.1, 9.51, 8.82], [5.71, 0.63, 4.65], [7.59, 0.93, 2.75], [6.95, 1.16, 9.78], [4.54, 4.19, 11.05], [7.04, 7.61, 3.11], [10.06, 5.67, 1.16], [3.23, 9.57, 1.15], [9.72, 1.44, 9.28], [2.66, 6.84, 5.14], [8.83, 10.47, 10.35], [5.93, 6.19, 6.13], [10.19, 2.02, 2.69], [7.51, 6.75, 8.0], [1.23, 5.2, 6.75], [9.82, 5.49, 7.48], [9.72, 7.97, 8.28], [5.38, 8.15, 1.04], [11.0, 1.35, 6.86], [5.26, 10.49, 10.88], [3.92, 8.94, 6.32], [9.06, 5.9, 9.88], [5.24, 2.27, 6.76], [4.01, 2.69, 4.46], [5.52, 10.37, 2.47], [3.15, 2.76, 1.95], [8.65, 2.73, 7.29], [10.08, 3.61, 4.85], [2.71, 1.99, 6.93], [2.81, 9.2, 4.05], [0.36, 7.65, 6.22], [8.79, 1.66, 0.55], [1.62, 0.58, 8.61], [5.47, 3.85, 2.32], [0.03, 3.38, 8.33], [0.55, 10.52, 3.65], [3.66, 3.59, 8.62], [5.16, 1.81, 0.53], [8.02, 3.48, 2.43], [1.82, 7.81, 10.63], [9.6, 9.43, 6.07], [7.57, 6.63, 0.76], [10.07, 10.32, 1.53], [9.7, 8.08, 0.12], [1.82, 10.95, 5.87], [1.25, 10.22, 10.67], [5.09, 7.74, 8.27], [2.89, 0.57, 3.44], [6.6, 3.04, 4.63], [0.86, 8.67, 1.85], [6.96, 5.39, 4.0], [1.56, 5.53, 0.67], [7.62, 10.01, 4.33], [4.46, 1.19, 9.04], [3.27, 5.93, 9.76], [1.35, 2.48, 4.05], [2.51, 7.28, 7.68], [7.88, 7.59, 5.33], [0.51, 9.53, 8.04], [0.42, 4.37, 2.73], [7.67, 9.24, 1.25], [0.14, 3.38, 0.27]], "Si": [[8.48, 0.95, 10.2], [4.85, 9.68, 1.14], [9.06, 9.5, 0.51], [9.11, 6.54, 0.25], [1.82, 9.01, 0.59], [1.82, 6.22, 10.35], [4.31, 4.74, 9.55], [2.83, 2.19, 3.47], [9.01, 6.55, 8.43], [5.36, 2.12, 5.16], [1.62, 10.13, 9.05], [6.61, 10.98, 3.52], [4.55, 3.16, 1.18], [6.52, 6.91, 4.58], [8.64, 2.01, 2.15], [8.69, 8.9, 4.8], [0.26, 4.67, 1.16], [5.97, 6.48, 7.71], [6.88, 7.84, 1.58], [6.73, 3.98, 3.28], [10.59, 8.68, 7.12], [3.65, 8.13, 4.93], [5.43, 0.89, 10.31], [1.68, 6.71, 6.41], [4.02, 2.23, 7.85], [10.03, 2.25, 7.84], [2.04, 10.6, 4.3], [0.21, 4.92, 7.98], [10.86, 9.49, 2.72], [1.46, 0.97, 7.0], [3.68, 8.38, 7.81], [11.0, 3.17, 3.67]]}}, "density": {"method": "The volume that VASP's r²SCAN+rVV10 gave after the learned potential's quench.", "known_error": "It was 4% from the measured density (root mean square) in 45 oxide glasses and dense films.", "g_per_cm3": 2.47}, "thermal_conductivity": {"method": "Calculated by the harmonic theory of Allen and Feldman, in r²SCAN+rVV10 without spin, by our plane-wave PAW DFT code. That relaxed the cell's atoms again at its volume, to 0.003 eV/Å, and found its force constants by perturbation theory, at 500 eV and Γ. They were interpolated to 4×4×4 wavevectors, with the long-ranged forces of the Born charges. A mode's diffusivity sums its couplings to the others by the heat flux, and we gave that sum's delta function a Gaussian's standard deviation of 1.5 meV, which is four spacings of the lower half of the modes. The modes have Bose–Einstein statistics, and the structure is frozen at every temperature. Anharmonicity, the long free paths of sound waves, any electrons' heat and a film's interfaces are left out.", "known_error": "It usually reads low, and it failed its check on films. For about 55 bulk oxide glasses at room temperature, it gave a median 0.8 of the measured value, and 0.65 to 1.1 for eight in ten. About a quarter of those were measured as diffusivities, which we multiplied by our own heat capacities. For 19 oxide and nitride films the median was 0.8 too, but that range was 0.5 to 1.6, and it predicted the changes between one laboratory's films no better than assuming none. In–Zn and In–Ga–Zn oxides read 0.45 to 0.75, and no oxide of Hf or Zr could be checked. Other temperatures are nearly unchecked, and the cold values can be much lower still, as Si₃N₄'s was at 100 K.", "cautions": ["Some of these results are doubtful; see the notes after them."], "at_300_k_w_per_m_k": 0.959, "along_x_y_and_z_at_300_k_w_per_m_k": [1.05, 0.847, 0.981], "by_temperature_w_per_m_k": {"100 K": 0.458, "150 K": 0.648, "200 K": 0.784, "250 K": 0.883, "300 K": 0.959, "400 K": 1.06, "500 K": 1.13, "600 K": 1.17}, "notes_on_the_results": {"cautions": ["In this cell, some interpolated modes away from Γ are imaginary, and are left out."]}}, "dielectric_response": {"method": "Perturbation theory in r²SCAN+rVV10 by our DFT code, on a shifted 2×2×2 mesh, with the ions' part from the harmonic modes at Γ. One soft mode can dominate that part in a cell.", "known_error": "These weren't themselves checked against measurements. In 356 oxide cells both constants were a median 2% above those of a method in VASP, whose static constant erred by about 25% against measured oxides. That one was 1.6 to 1.8 times too high for five of nine films with much La or Zr, and only 0.4 to 0.6 of the four highest measured constants, those of Nb₂O₅, SrTa₂O₆, LaLuO₃ and a bismuth borate.", "electronic_dielectric_constant": 2.32, "static_dielectric_constant": 5.16, "mean_born_charges_e": {"Ca": 2.37, "O": -1.66, "Si": 3.27}}, "run_times": ["r²SCAN+rVV10 relaxation, perturbation theory with a field and Allen–Feldman sums in our DFT code (100 atoms): 390 s on 16 vCPUs (AMD EPYC)."]}